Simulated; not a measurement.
{"subject": "Diffusion of one Co adatom on bare monoclinic ZrO₂(-111)", "series": ["Adatoms on bare monoclinic ZrO₂(-111), in which the adatom changes", "Co adatoms on bare faces of compounds and semiconductors, in which the substrate changes"], "substrate": "The cell has Zr₃₆O₇₂ and one adatom, in 11.97 × 12.18 Å at 114°, and is 24.3 Å high. The slab was cut from the bulk crystal, with 3 trilayers, of which the lowest is held. Its back is bare. Its lattice constants are r²SCAN+rVV10's. The clean slab was relaxed in each semilocal method, also from one random shake, which found nothing lower by over 0.02 eV.", "method": {"r²SCAN+rVV10": "Plane-wave PAW in the DFT code, with a cutoff of 570 eV (the middle of a smooth one), 2 × 2 k-points centred on Γ, Gaussian smearing of 0.01 eV extrapolated to zero, and a dipole correction. Spin is collinear, with a free moment. Each site and saddle is converged to 0.03 eV/Å on DFT's own forces, and each saddle's DFT curvature along its path is negative or nearly zero, unless a doubt says otherwise. Forces had an SCF tolerance of 1e-6 eV an atom, which is looser than the default. Each energy had the default, and the program's search for lower electronic states.", "rev-vdW-DF2": "Converged in the same way in the same cell, with a cutoff of 510 eV. r²SCAN+rVV10's points didn't give its barriers, so it had a search of its own, from those paths.", "PBEsol": "Converged in the same way in the same cell, with a cutoff of 510 eV. r²SCAN+rVV10's points didn't give its barriers, so it had a search of its own, from those paths.", "HSE06+D3(BJ)": "Single points on r²SCAN+rVV10's structures, at 510 eV, with the search for lower electronic states. D3 has its published weights, under which its coefficients can jump along a path, so the barriers are HSE06's without it. Only each route's highest saddle was repeated.", "search": "The learned potential PET-OMat-S v1.0.0, corrected to this case's 287 r²SCAN+rVV10 points, proposed the structures. From 30 unlike places it found 17 sites and traced 35 paths between sites. Exchange with the surface's atoms isn't covered. Every energy here is DFT's, but which sites a saddle joins, and the stability of each point in other directions, rest on that corrected potential. Further rounds let routes stop at minima beneath the surface that lie above the lowest site, but DFT converged no lower route, so the sites and routes are the earlier rounds'.", "left_out": "The energies have no zero-point or thermal part, and no spin–orbit coupling. The cell is neutral, and the surface has no defects but those named."}, "known_errors": ["Against 87 measured barriers on flat faces, mostly of metals, r²SCAN+rVV10's median error is 26% (0.08 eV), more often too high than too low, which misses our mark of 20%. Between cases that share an adatom or a substrate and differ by over 0.1 eV, it has the right order in 169 of 186 pairs, with a mean error of 47% of the mean difference. The measurements have errors too, and those of different laboratories sometimes differ severalfold. Only 9 of them aren't on metals (Ge(001), Si(001), TiO2(110), graphene), and there the median error is 31% (0.09 eV), or 26% in PBEsol.", "Against 26 measured adsorption energies of metal atoms, nearly all on metals, r²SCAN+rVV10's median error is 26% (0.53 eV; always guessing the measured median gives 15%), and it binds too strongly in 21. That misses our mark of 10%.", "A harder search from other starts, begun on another potential, was made for 19 random cases of this sort (4 slower ones, on the less symmetric faces above all, had not ended, and may do worse). It changed 1 of 18 barriers by over 0.03 eV (+0.12 eV), and 3 more had a value in only one of the searches. Rearranged structures are only met by chance, and it met one over 0.1 eV below the usual search's lowest in 4 of those cases. In one its lowest site was 0.1 eV (3%) lower.", "Thicker or wider slabs of this sort weren't tried with an adatom."], "meanings": "An adsorption energy is from the clean slab and the free atom, and is negative where the atom binds. A barrier for hopping is the highest saddle on the lowest route that was found from the adatom's lowest site to a copy of it, less that site's energy. A structure counts as rearranged, and not as a site, if an atom of the slab has left its place, or if the adatom lies over 2 Å below where it would touch the slab from above (by covalent radii).", "doubts": ["Some of these results are doubtful; see the notes after them."], "energies_eV": {"barrier for hopping, in the easiest direction": {"r²SCAN+rVV10": 1.086, "HSE06": 0.959}, "adsorption energy": {"r²SCAN+rVV10": -2.39, "rev-vdW-DF2": -2.683, "PBEsol": -3.278, "HSE06+D3(BJ)": -1.647}}, "not_found": ["rev-vdW-DF2 has no barrier for hopping in the easiest direction, as its search ended with no route whose site and highest saddle it had both matched to converged ones.", "PBEsol has no barrier for hopping in the easiest direction, as its search ended with no route whose site and highest saddle it had both matched to converged ones.", "r²SCAN+rVV10 has no barrier for hopping in any other direction, as it didn't converge on a saddle at the top of the path."], "agreement_between_methods": ["The barrier for hopping spans 0.127 eV among these 2 methods, or 12% of their mean size.", "The adsorption energy spans 1.631 eV among these 4 methods, or 65% of their mean size.", "They agree on the sign of each energy that more than one of them gives."], "rates_per_second": {"about": "At 25, 100, 250 and 400 °C, for crossing one copy of that saddle from the site that its barrier counts from, by transition-state theory with no tunnelling or recrossing. Every method takes r²SCAN+rVV10's prefactors, which treat the adatom alone, on a held slab, as a quantum harmonic oscillator. The prefactors haven't been checked against measurements, and an error of 0.1 eV in a barrier changes a rate 49-fold at 25 °C and 5.6-fold at 400 °C.", "hopping, in the easiest direction": {"prefactor": "1.1e13, 1.1e13, 1.1e13, 1.0e13 (from vibrations of 4.5, 6.1 and 8.4 THz at the site, and 4.1 and 5.5 THz across the saddle)", "r²SCAN+rVV10": "4.9e-6, 2.3e-2, 3.6e2, 7.7e4", "HSE06": "6.9e-4, 1.2e0, 6.1e3, 6.9e5", "fastest_over_slowest": "1.4e2, 52, 17, 8.9"}}, "routes_in_r²SCAN+rVV10": {"barrier for hopping, in the easiest direction": "On the corrected potential the route has 7 moves, of 1.6, 2.0, 1.0, 0.7, 0.6, 1.2 and 2.1 Å, and advances by (6.3, 3.7) Å."}, "sites_and_saddles_in_r²SCAN+rVV10": {"lowest site": {"nearest_neighbours_A": "1 O at 1.89, 1 O at 1.96, 1 O at 2.10, 1 Zr at 2.35, 1 Zr at 2.70", "height_over_the_clean_slab's_outermost_atom_A": 0.02, "most_displaced_atom_of_the_slab": "O, by 0.86 Å", "adatom's_Bader_charge_e": 0.42, "adatom's_Hirshfeld_moment_muB": 1.34, "cell's_moment_muB": 1.0, "highest_filled_and_lowest_empty_level_at_the_sampled_k_points_from_the_vacuum_eV": {"r²SCAN+rVV10": [-4.28, -2.87], "HSE06+D3(BJ)": [-4.65, -2.5]}, "atoms_around_the_adatom_A": "Co 0.00 0.00 0.00; O -1.51 1.15 -0.05; O 1.38 -1.03 -0.92; O 1.45 1.52 -0.01; Zr -0.69 -1.94 -1.13; Zr -0.09 2.53 -0.93; Zr 2.57 0.69 -1.47; O 0.89 1.66 -2.51; O -2.63 -1.10 -1.82; Zr -3.13 0.94 -1.33; O 0.61 -3.52 -1.00; O -0.59 -1.91 -3.20; O -1.90 2.48 -2.20; O -1.95 -3.38 -0.38; Zr 2.51 -2.82 -1.44"}, "saddle of the hop in the easiest direction": {"energy_over_the_lowest_site_eV": 1.086, "nearest_neighbours_A": "1 O at 1.96, 1 O at 2.14, 1 Zr at 2.51, 1 Zr at 2.58", "height_over_the_clean_slab's_outermost_atom_A": 0.26, "most_displaced_atom_of_the_slab": "O, by 0.76 Å", "adatom's_Bader_charge_e": 0.39, "adatom's_Hirshfeld_moment_muB": 1.38, "cell's_moment_muB": 1.0, "highest_filled_and_lowest_empty_level_at_the_sampled_k_points_from_the_vacuum_eV": {"r²SCAN+rVV10": [-4.16, -2.71], "HSE06+D3(BJ)": [-4.7, -2.32]}, "adatom's_rough_share_of_the_motion_along_the_path": 0.61, "atoms_around_the_adatom_A": "Co 0.00 0.00 0.00; O 0.72 1.78 -0.37; O -0.29 -0.32 -2.10; Zr 1.79 -1.05 -1.41; Zr -0.90 1.76 -1.66; O 0.45 -2.52 -0.67; O -2.38 -1.34 -0.26; Zr -1.40 -2.30 -1.71; O -2.82 1.15 -1.20; O 3.73 -0.32 -1.28; Zr 2.18 3.16 -1.09; O 1.71 -1.19 -3.44; O 0.39 3.28 -2.45; O 2.96 -2.72 -1.21"}, "other site 1": {"energy_over_the_lowest_site_eV": 0.034, "nearest_neighbours_A": "1 O at 1.79, 1 O at 1.87, 1 Zr at 2.32", "height_over_the_clean_slab's_outermost_atom_A": 0.39, "most_displaced_atom_of_the_slab": "O, by 0.86 Å", "adatom's_Bader_charge_e": 0.34, "adatom's_Hirshfeld_moment_muB": 1.22, "cell's_moment_muB": 1.0, "highest_filled_and_lowest_empty_level_at_the_sampled_k_points_from_the_vacuum_eV": {"r²SCAN+rVV10": [-4.38, -2.83]}, "atoms_around_the_adatom_A": "Co 0.00 0.00 0.00; O -1.49 -0.90 -0.42; O 1.73 0.63 -0.36; Zr 0.26 1.83 -1.40; O 1.58 -1.85 -1.59; Zr -0.46 -2.51 -1.51; O 1.23 0.87 -2.93; O -1.63 1.53 -2.45; Zr 2.82 -0.18 -1.85; Zr -2.92 -0.01 -1.71; O -0.94 3.57 -0.89; O 1.59 3.39 -1.09; O -2.46 -1.98 -2.39"}, "other site 2": {"energy_over_the_lowest_site_eV": 0.369, "nearest_neighbours_A": "1 O at 1.95, 1 O at 2.14, 1 Zr at 2.76, 1 Zr at 2.94, 1 O at 3.11, 1 Zr at 3.14", "height_over_the_clean_slab's_outermost_atom_A": 0.58, "most_displaced_atom_of_the_slab": "O, by 0.39 Å", "adatom's_Bader_charge_e": 0.18, "adatom's_Hirshfeld_moment_muB": 2.63, "cell's_moment_muB": 3.0, "highest_filled_and_lowest_empty_level_at_the_sampled_k_points_from_the_vacuum_eV": {"r²SCAN+rVV10": [-4.62, -3.18]}, "atoms_around_the_adatom_A": "Co 0.00 0.00 0.00; O 0.01 1.87 -0.57; O -0.15 -0.38 -2.10; Zr 1.24 1.22 -2.14; Zr -2.13 -1.02 -1.74; O -2.69 1.07 -1.12; Zr 1.06 -2.22 -1.95; O -0.86 -2.77 -1.57; O 3.05 1.17 -1.06; Zr -1.48 2.95 -1.52; O 2.31 -0.66 -2.72; O -0.47 2.31 -3.11; O 3.00 -2.67 -1.14"}, "other site 3": {"energy_over_the_lowest_site_eV": 1.047, "nearest_neighbours_A": "1 O at 1.87, 1 O at 2.20, 1 Zr at 2.45, 1 Zr at 2.61", "height_over_the_clean_slab's_outermost_atom_A": 0.29, "most_displaced_atom_of_the_slab": "O, by 1.04 Å, with its neighbours 1 Co at 1.87, 1 Zr at 2.09, 1 Zr at 2.16 Å", "adatom's_Bader_charge_e": 0.35, "adatom's_Hirshfeld_moment_muB": 1.34, "cell's_moment_muB": 1.0, "highest_filled_and_lowest_empty_level_at_the_sampled_k_points_from_the_vacuum_eV": {"r²SCAN+rVV10": [-4.61, -2.95]}, "atoms_around_the_adatom_A": "Co 0.00 0.00 0.00; O 0.30 1.83 -0.25; O -0.58 -0.47 -2.07; Zr 1.51 -1.26 -1.46; Zr -1.22 1.60 -1.67; O 0.15 -2.69 -0.69; O -2.79 -1.59 -0.28; Zr -1.72 -2.45 -1.70; O -3.12 0.99 -1.17; O 3.43 -0.50 -1.35; Zr 1.88 3.02 -1.11; O 0.09 3.08 -2.48; O 1.39 -1.39 -3.48; O 3.42 2.08 -0.26; O 2.68 -2.92 -1.21"}}, "in_the_other_searches": {"rev-vdW-DF2": {"lowest site": {"nearest_neighbours_A": "1 O at 1.78, 1 O at 1.87, 1 Zr at 2.33", "size_of_the_adatom's_moment_muB": 1.06}}, "PBEsol": {"lowest site": {"nearest_neighbours_A": "1 O at 1.76, 1 O at 1.85, 1 Zr at 2.31", "size_of_the_adatom's_moment_muB": 1.04}}}, "clean_surface": {"band_edges_on_a_Γ_centred_2x2_mesh_from_the_vacuum_eV": {"r²SCAN+rVV10": [-6.85, -2.73], "HSE06+D3(BJ)": [-7.54, -2.34]}, "the_same_at_the_k_points_of_the_adatom's_runs,_which_can_miss_the_edges": {"r²SCAN+rVV10": [-6.85, -2.73], "HSE06+D3(BJ)": [-7.54, -2.34]}}, "free_atom": {"moment_muB": {"r²SCAN+rVV10": 3.0, "rev-vdW-DF2": 3.0, "PBEsol": 3.0, "HSE06+D3(BJ)": 3.0}}, "notes_on_the_results": {"doubts": ["For the lowest site, the program warned in HSE06+D3(BJ) that D3's coefficients switch near this geometry, which affects the adsorption energy."]}, "run_times": ["r²SCAN+rVV10 relaxation of a clean slab (108 atoms): 218 s on 16 vCPUs (AMD EPYC).", "search for sites and paths on the learned potential PET-OMat-S v1.0.0 (109 atoms): 2,645 s on 16 vCPUs (AMD EPYC).", "r²SCAN+rVV10 single points that steer the search in the DFT code, 43 runs (109 atoms): 286 to 4,008 s each on 16 vCPUs (AMD EPYC, AMD EPYC 9755, Intel Xeon, Intel Xeon 6975P-C, Intel Xeon Platinum 8488C).", "search for sites and paths on the learned potential PET-OMat-S v1.0.0, corrected to the DFT points so far, 17 runs (109 atoms): 3,396 to 13,276 s each on 16 vCPUs (AMD EPYC, Intel Xeon).", "r²SCAN+rVV10 points that settle a minimum, and its search for lower states, in the DFT code, 2 runs (109 atoms): 1,171 to 10,675 s each on 16 vCPUs (Intel Xeon).", "r²SCAN+rVV10 points that settle a saddle, and its search for lower states, in the DFT code, 10 runs (109 atoms): 738 to 14,840 s each on 16 vCPUs (AMD EPYC, Intel Xeon).", "r²SCAN+rVV10 points that settle a saddle, and its search for lower states, in the DFT code, 13 runs (109 atoms): 85 to 546 s each on one H100.", "r²SCAN+rVV10 single points that steer the search in the DFT code, 11 runs (109 atoms): 16 to 68 s each on one H100.", "r²SCAN+rVV10 points that settle a minimum, and its search for lower states, in the DFT code, 4 runs (109 atoms): 48 to 134 s each on one H100.", "r²SCAN+rVV10 single point of a clean slab, with the search for lower states, in the DFT code (108 atoms): 150 s on 16 vCPUs (AMD EPYC).", "r²SCAN+rVV10 states of a free atom in the DFT code (1 atoms): 275 s on 8 vCPUs (AMD EPYC).", "r²SCAN+rVV10 single point of a clean slab, for its band edges, in the DFT code (108 atoms): 8 s on one H200.", "r²SCAN+rVV10 single points for the adatom's vibrations in the DFT code, 2 runs (109 atoms): 32 to 45 s each on one H100.", "rev-vdW-DF2 relaxation of a clean slab, 2 runs (108 atoms): 67 to 206 s each on 16 vCPUs (AMD EPYC).", "rev-vdW-DF2 single point of a clean slab, with the search for lower states, in the DFT code (108 atoms): 173 s on 16 vCPUs (AMD EPYC).", "rev-vdW-DF2 states of a free atom in the DFT code (1 atoms): 67 s on 8 vCPUs (AMD EPYC).", "rev-vdW-DF2 points that settle a minimum, and its search for lower states, in the DFT code, 2 runs (109 atoms): 33 to 90 s each on one H100.", "rev-vdW-DF2 points that settle a saddle, and its search for lower states, in the DFT code (109 atoms): 97 s on one H100.", "search for sites and paths on the learned potential PET-OMAD-S v1.0.0, corrected to the DFT points so far, 2 runs (109 atoms): 4,538 to 6,323 s each on 16 vCPUs (AMD EPYC).", "rev-vdW-DF2 single points that steer the search in the DFT code, 12 runs (109 atoms): 19 to 27 s each on one H100.", "PBEsol relaxation of a clean slab, 2 runs (108 atoms): 64 to 181 s each on 16 vCPUs (AMD EPYC).", "PBEsol single point of a clean slab, with the search for lower states, in the DFT code (108 atoms): 227 s on 16 vCPUs (Intel Xeon).", "PBEsol states of a free atom in the DFT code (1 atoms): 52 s on 8 vCPUs (AMD EPYC).", "PBEsol points that settle a minimum, and its search for lower states, in the DFT code, 2 runs (109 atoms): 38 to 61 s each on one H100.", "PBEsol points that settle a saddle, and its search for lower states, in the DFT code (109 atoms): 54 s on one H100.", "PBEsol single points that steer the search in the DFT code, 12 runs (109 atoms): 17 to 27 s each on one H100.", "HSE06+D3(BJ) single point of a clean slab, with the search for lower states, in the DFT code (108 atoms): 49 s on one H200.", "HSE06+D3(BJ) states of a free atom in the DFT code (1 atoms): 136 s on 8 vCPUs (AMD EPYC).", "HSE06+D3(BJ) single point of a clean slab, for its band edges, in the DFT code (108 atoms): 12 s on one H200.", "HSE06+D3(BJ) single points, with the search for lower states, in the DFT code (109 atoms): 124 s on one H100."]}